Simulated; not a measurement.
{"formula": "Zr2ON2", "space_group": "P1", "property": "band gap under pressure", "method": {"name": "r²SCAN, from cells of slightly less and more volume with the shape and atoms relaxed, at 0 K", "program": "dft", "known_error": "In our tests of r²SCAN on nine mostly stiff crystals without moments, the gap's dE/d ln V was on average 1.0 eV from the measured one and its dE/dP 7 meV per GPa, though a soft crystal's error per GPa can be many times that."}, "notes": ["The remaining notes are on the crystal's structure and ground state.", "The gap in r²SCAN is typically 20 to 30% too narrow, by our tests."], "caution": "Some of these results are doubtful; see the notes after them.", "values": {"gap_slope_with_pressure_meV_per_GPa": -2.8, "gap_slope_with_log_volume_eV": 0.59, "least_direct_gap_slope_with_log_volume_eV": 0.01, "hydrostatic_bulk_modulus_GPa": 212}, "structure": {"cell": {"a": 8.782, "b": 8.783, "c": 8.784, "alpha": 109.57, "beta": 109.39, "gamma": 109.36}, "sites": [["Zr", "1a", 0, 0, 0], ["Zr", "1a", 0.0104, 0.5157, 0.4976], ["Zr", "1a", 0.0367, 0.2867, 0.815], ["Zr", "1a", 0.2221, 0.2602, 0.5342], ["Zr", "1a", 0.2483, 0.0414, 0.7739], ["Zr", "1a", 0.2697, 0.5547, 0.3024], ["Zr", "1a", 0.2926, 0.8314, 0.0344], ["Zr", "1a", 0.4681, 0.79, 0.7509], ["Zr", "1a", 0.4993, 0.5716, 0.0643], ["Zr", "1a", 0.5107, 0.0771, 0.5663], ["Zr", "1a", 0.5518, 0.301, 0.3208], ["Zr", "1a", 0.7228, 0.7599, 0.5411], ["Zr", "1a", 0.7461, 0.0403, 0.2719], ["Zr", "1a", 0.7674, 0.5502, 0.784], ["Zr", "1a", 0.8, 0.3372, 0.0408], ["Zr", "1a", 0.9835, 0.8044, 0.2564], ["O", "1a", 0.0207, 0.2747, 0.056], ["O", "1a", 0.2421, 0.5763, 0.0449], ["O", "1a", 0.2894, 0.0885, 0.0564], ["O", "1a", 0.4849, 0.3207, 0.5489], ["O", "1a", 0.5301, 0.0827, 0.8349], ["O", "1a", 0.711, 0.5328, 0.0157], ["O", "1a", 0.7726, 0.8161, 0.3299], ["O", "1a", 0.9841, 0.282, 0.558], ["N", "1a", 0.0279, 0.5864, 0.2923], ["N", "1a", 0.0299, 0.7701, 0.0243], ["N", "1a", 0.2133, 0.7766, 0.7533], ["N", "1a", 0.2277, 0.0012, 0.5138], ["N", "1a", 0.2695, 0.5103, 0.5239], ["N", "1a", 0.3021, 0.3198, 0.818], ["N", "1a", 0.4815, 0.4972, 0.2683], ["N", "1a", 0.4958, 0.818, 0.5155], ["N", "1a", 0.5175, 0.0374, 0.3185], ["N", "1a", 0.5288, 0.8017, 0.0162], ["N", "1a", 0.7254, 0.783, 0.7995], ["N", "1a", 0.7443, 0.2676, 0.2343], ["N", "1a", 0.79, 0.3046, 0.7751], ["N", "1a", 0.7991, 0.5514, 0.5578], ["N", "1a", 0.9849, 0.0138, 0.7388], ["N", "1a", 0.9956, 0.0602, 0.2522]], "relaxed_in": "r²SCAN", "starting_structure": "a calculated one from the Materials Project"}, "ground_state": {"method": "r²SCAN", "program": "dft", "energy_above_hull_meV_per_atom": 0, "band_gap_eV": 2.15, "magnetic_order": "none"}, "notes_on_the_results": {"notes": ["With 2% less and more volume (steps of 0.02 in ln V), and the shape and atoms relaxed, the pressure changes by +4.43 and −4.05 GPa, which is a bulk modulus of 212 GPa. Each 1% of volume changes a by 0.33%, b by 0.34% and c by 0.33%, and the angles too.", "The r²SCAN gap changes by −12 meV when squeezed and by +12 meV when stretched, so dE/d ln V is 0.59 eV and dE/dP is −2.8 meV per GPa.", "The least direct gap changes by −1 meV when squeezed and by 0 meV when stretched, so its dE/d ln V is 0.01 eV and its dE/dP is 0.0 meV per GPa.", "A slope of under 1 eV in the volume is within the method's error, so even its sign is unsure."]}, "run_times": {"this_property": ["r²SCAN relaxation in a fixed cell, 9 runs (40 atoms, 96 k-points): from 1.9 min (3 steps) to 5.6 min (5 steps) on 16 vCPUs (Intel Xeon), summing to 34 min.", "r²SCAN single point with band energies, 3 runs (40 atoms, 3×3×3 k-mesh, bands at 54 k-points): 41 to 82 s each on 16 vCPUs (Intel Xeon), summing to 2.8 min.", "Together these used 9.8 vCPU-hours."]}}